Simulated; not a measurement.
{"formula": "Sc2HfIr", "space_group": "Cmcm", "property": "optical response and colour of a metal", "method": {"name": "r²SCAN", "program": "dft", "known_error": "In our tests on 21 metals, its reflectance near 633 nm missed the measured one by 4 percentage points in the median, but by 19 to 28 in copper, TiN and AuAl₂, and in an earlier test by 38 in VN."}, "notes": ["The spectrum is that of independent particles, without local fields or spin–orbit coupling. The free electrons' damping isn't calculated, but taken as 0.1 eV. The transitions between bands are smeared by 0.1 eV, and their lifetimes, which would smooth peaks and dips, are left out.", "A reflectance is a flat surface's at normal incidence, and the colour is that of its mirror reflection in daylight. They and ε are means over polarisations. The film is free-standing and has that mean ε, and the sunlight is AM1.5G. The sphere is far smaller than the wavelength, and a value for a range is a mean over photon energy.", "The lowest plasmon is taken as the first energy at which ε₁ rises through zero with an ε₂ under 2, or under 5 if that zero is sharp. The strongest peak of energy loss can lie far higher. Over 8 eV ε₁ often grazes zero, so the plasmon can be many eV wide, and another zero could have counted. Its energy hasn't been tested against measurement."], "structure": {"cell": {"a": 3.44, "b": 11.072, "c": 8.804}, "sites": [["Sc", "8f", 0, 0.1356, 0.0644], ["Hf", "4c", 0, 0.4375, 0.25], ["Ir", "4c", 0, 0.7556, 0.25]], "relaxed_in": "r²SCAN", "starting_structure": "a calculated one from the Alexandria database"}, "values": {"unscreened_plasma_energy_of_free_electrons_eV": 2.89, "least_unscreened_plasma_energy_over_polarisations_eV": 1.87, "polarisation_of_plasmon_and_onset": "along a", "lowest_plasmon_eV": 13.89, "interband_onset_eV": null, "reflectance_percent": {"450 nm": 46, "550 nm": 51, "633 nm": 53, "650 nm": 53}, "permittivity_at_633_nm": {"ε1": -0.68, "ε2": 18}, "interband_ε2": {"0.5 eV": 51, "0.75 eV": 43, "1 eV": 39, "1.25 eV": 30, "1.5 eV": 25, "2 eV": 18, "3 eV": 10, "5 eV": 8.7}, "plasmonic_quality_−ε1/ε2_at_633_nm": 0.04, "colour_CIELAB": {"L*": 77, "a*": -2, "b*": 6, "C*": 6}, "sunlight_absorbed_by_an_opaque_piece_percent": 44, "daylight_through_a_10_nm_film_percent": 27, "width_of_hyperbolic_range_eV": 0.0, "absorption_of_a_small_sphere_in_water_um2_per_um3": {"400 to 700 nm": 18, "700 to 1350 nm": 5.3}, "mean_interband_ε2_from_800_to_2500_nm": 37}, "ground_state": {"method": "r²SCAN", "program": "dft", "energy_above_hull_meV_per_atom": 109, "magnetic_order": "none"}, "notes_on_the_results": {"notes": ["The free electrons' plasma energy is 2.89 eV (4.1 along a, 1.9 along b and 2.2 along c). The plasmon is given for light polarised along a, where the crystal conducts best. That polarisation's ε₁ first rises through zero at 1.18 eV, but with an ε₂ of 28 that is too damped to count as a plasmon. The lowest zero that is sharp, or has little loss, is the plasmon at 13.89 eV.", "For light polarised along a, the ε₂ of the transitions between bands is already over 1 at 0.3 eV, the lowest energy that is looked at, so no onset is given. A clear window, in which it stays under 1 just above the plasmon, is looked for only where the plasmon lies under 5 eV.", "At 633 nm, by axis, ε is −4.8 + 20i along a, 1.7 + 21i along b and 1.0 + 14i along c. Depending on the polarisation, it reflects 59% along a, 53% along b and 46% along c, a contrast of 13 points.", "The absorption of a small sphere of it in water has no strong, clear peak between 0.5 and 5 eV, but rises to 61 μm² per μm³ by 5 eV. The sphere's plasmon needs ε₁ near −3.5 and a small ε₂.", "From 0.3 eV, the lowest energy that is looked at, to 3.08 eV, ε₁ is negative for one polarisation and positive for another, and that is the widest of several such stretches. But to count as hyperbolic it has to be larger in size than ε₂ in both, and no such range is 0.05 eV wide. Within that stretch it comes nearest at 0.52 eV, where ε is −48 + 62i along a, 26 + 63i along b and 31 + 47i along c."]}, "run_times": {"this_property": ["r²SCAN single point with independent-particle optics (8 atoms, 432 k-points, 216-point k-mesh for the optics, 157 bands, k·p interpolation between the k-points): 2.3 min on 4 vCPUs (Intel Xeon)."]}}